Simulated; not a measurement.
{"molecule": "SiF2(OH)", "what": "The cross section and rate for the ionisation of difluoro(hydroxo)silicon by electrons, with its polarisability, in the gas", "formula": "HF2OSi", "ligands": {"OH": "hydroxo"}, "about": "Each species is calculated as one molecule in vacuum, in its lowest form found. Molecules are chosen to fill series, and some have never been made.", "series": ["The ions of MF2(OH), in the gas", "The ions of Si(OH)X2, in the gas", "The ions of SiF2X, in the gas", "The ions of SiFₙ(OH), in the gas", "The ions of SiF₃₋ₙ(OH)ₙ, in the gas", "The ions of SiF2(OH)ₙ, in the gas"], "method": {"structure": "The lowest form found of the neutral, a doublet, from starts that the learned potential OrbMol-v2 proposed. It was relaxed in ωB97X-D3(BJ), in PySCF.", "cross_section": "The binary-encounter-Bethe (BEB) model of Kim and Rudd (Phys. Rev. A 50, 3954), a formula with no fitted constant, on the binding and kinetic energies of Hartree–Fock orbitals from PySCF 2.15.1. Those are in def2-TZVP. The level with the largest share (96%) of the orbital that ωB97X-D3(BJ)'s ion lacks is moved to ωB97M-V's vertical ionisation energy, as is any that lies above that, and the others keep Hartree–Fock's energies, which are often too deep. The rates depend strongly on those levels, so they're rougher than the peak. It's the total over all the ions that a collision gives, but leaves out excitation followed by autoionisation. Orbitals of like energies are listed together. Atoms beyond Ne have that basis uncontracted, and SBKJC core potentials, after Huo and Kim (Chem. Phys. Lett. 319, 576). Ionisation from those cores is left out.", "on_G₀W₀'s_levels": "The same sum, on ωB97X-D3(BJ)'s orbitals in that basis, with their binding energies from PySCF's G₀W₀ (density-fitted, by analytic continuation), and with no level moved. Each estimates a band of the photoelectron spectrum, without spin–orbit coupling, though beyond about 20 eV a real band often breaks up into satellites. Levels that DFT puts deeper than 40 eV only keep DFT's energies, and are marked so. A level's make-up is Löwdin's, in the free atoms' orbitals. Each spin has levels of its own, which only roughly stand for the ion's multiplets.", "dipole_and_polarisability": "ωB97M-V without its VV10 term, in PySCF, with all electrons in x2c-TZVPPall and diffuse functions. The polarisability is the electronic part alone, from the dipole in small static fields."}, "checks_against_measurements": ["On 13 measured peak cross sections of main-group molecules (etchants, CO2 and halides of Si, Ga, Ge and Sn), BEB on Hartree–Fock's levels is off by a mean of 1.54 Å² (20.6%), and it misses the limits that were set beforehand (20% in values, 50% in their differences, and 85% of those with the right sign). Its mean signed error is -9.8%, and its largest is 3.71 Å². Its differences between related molecules are 38% off, and 10 of the 11 that are clearly not zero have the right sign. On those 13, BEB on G₀W₀'s levels is off by 22.7%, and misses the limits too. On 7 more (alcohols, oxides of nitrogen and C2H2), which are too few to judge, the two are off by 12.5% and 20.6%, or 16.1% and 19.5% with a rough value for SiMe4.", "The rates, and the cross sections away from the peak, aren't checked.", "On 240 measured photoelectron bands up to 20 eV, of 50 small closed-shell molecules with no metal (matched in order), G₀W₀ is off by a mean of 0.24 eV (1.6%) and at most 1.0 eV, which passes the limit of 3% that was set beforehand. On 58 measured first bands of closed shells, many with heavy atoms, G₀W₀ is off by a mean of 0.15 eV (1.3%) and at most 0.5 eV, which passes the limit of 3% that was set beforehand. Radicals' aren't checked.", "On 16 measured polarisabilities (of hydrides, halides, three metallocenes and OsO4), ωB97M-V is off by a mean of 0.31 Å³ (3.6%), which passes the limit of 6% that was set beforehand, as do its trends. It had no case like this one, so this counts as unchecked."], "vertical_ionisation_energy_eV": {"ωB97M-V": 9.6, "PBE0-D3(BJ)": 9.84, "r²SCAN-D4": 9.78, "B2GP-PLYP-D3(BJ)": 9.75, "CCSD(T)": 9.73}, "Hartree–Fock_orbitals_[binding_eV,kinetic_eV,electrons]": [[10.8, 32.3, 1, "moved to the ionisation energy"], [15.1, 60.6, 2], [15.9, 61.0, 1], [16.6, 60.9, 1], [17.8, 84.4, 3], [18.4, 79.5, 3], [18.7, 76.4, 1], [19.3, 75.1, 2], [19.9, 76.3, 1], [20.3, 65.4, 2], [21.8, 59.7, 1], [22.3, 59.1, 1], [37.5, 71.7, 2], [43.7, 102.5, 4], [560.4, 794.4, 2], [715.8, 1013.4, 4]], "BEB_cross_section_Å²": {"10 eV": 0.028, "12 eV": 0.177, "15 eV": 0.378, "20 eV": 1.02, "30 eV": 2.84, "50 eV": 4.77, "70 eV": 5.55, "100 eV": 5.85, "200 eV": 5.22, "500 eV": 3.37, "1000 eV": 2.13}, "its_peak": {"eV": 104, "Å²": 5.85}, "BEB_rate_coefficient_for_Maxwellian_electrons_m³_per_s": {"kT = 2 eV": {"value": 8.1e-17, "with_the_methods'_highest_and_lowest_ionisation_energies": [7e-17, 8.1e-17]}, "kT = 3 eV": {"value": 6.3e-16, "with_the_methods'_highest_and_lowest_ionisation_energies": [5.7e-16, 6.3e-16]}, "kT = 5 eV": {"value": 4.4e-15, "with_the_methods'_highest_and_lowest_ionisation_energies": [4.2e-15, 4.4e-15]}, "kT = 10 eV": {"value": 2.8e-14, "with_the_methods'_highest_and_lowest_ionisation_energies": [2.7e-14, 2.8e-14]}}, "on_G₀W₀'s_levels": {"G₀W₀_levels_[binding_eV,kinetic_eV,electrons,make-up]": [[10.0, 36.8, 1, "37% Si 3s, 29% Si 3p"], [13.7, 63.7, 2, "86% O 2p"], [14.5, 64.8, 1, "74% O 2p"], [15.0, 66.6, 1, "66% O 2p, 24% F 2p"], [15.9, 84.7, 3, "93% F 2p"], [16.4, 80.2, 2, "88% F 2p"], [16.7, 75.9, 2, "85% F 2p"], [17.1, 70.5, 1, "81% F 2p"], [17.8, 79.3, 2, "87% F 2p"], [18.6, 67.4, 2, "55% F 2p, 26% O 2p"], [20.4, 54.4, 2, "41% O 2p, 30% F 2p"], [32.5, 72.5, 2, "72% O 2s"], [37.6, 103.6, 3, "87% F 2s"], [38.1, 99.6, 1, "84% F 2s"], [523.9, 793.8, 2, "100% O 1s", "DFT's"], [674.0, 1012.9, 4, "100% F 1s", "DFT's"]], "BEB_cross_section_Å²": {"10 eV": 0.0025, "12 eV": 0.128, "15 eV": 0.365, "20 eV": 1.37, "30 eV": 3.47, "50 eV": 5.61, "70 eV": 6.43, "100 eV": 6.71, "200 eV": 5.92, "500 eV": 3.79, "1000 eV": 2.38}, "its_peak": {"eV": 100, "Å²": 6.71}, "BEB_rate_coefficient_for_Maxwellian_electrons_m³_per_s": {"kT = 2 eV": 7.1e-17, "kT = 3 eV": 6.6e-16, "kT = 5 eV": 5.2e-15, "kT = 10 eV": 3.4e-14}, "agreement": "Its first level, at 9.96 eV, is 4% above ωB97M-V's vertical ionisation energy. Its peak is 15% above that on Hartree–Fock's levels, and its rate at kT = 3 eV is 5% above theirs."}, "in_ωB97M-V": {"dipole_moment_D": 2.39, "mean_polarisability_Å³": 4.76}, "atoms_in_ωB97X-D3(BJ)_Å": "Si 0.000 0.000 0.000; F -0.170 -1.581 -0.035; F -1.034 0.617 -1.051; O -0.380 0.454 1.521; H -0.379 1.391 1.734", "run_times": ["ωB97X-D3(BJ) relaxations of a neutral species, with its vibrations, and its single points in four functionals and with spin–orbit coupling, and its ions at that structure, its Hartree–Fock orbitals and its dipole in small fields, in PySCF (5 atoms): 186 s on 4 vCPUs (AMD EPYC).", "ωB97X-D3(BJ) single points of a neutral and its cation, with the neutral's Hartree–Fock orbitals and G0W0 levels, in PySCF (5 atoms): 43 s on 4 vCPUs (AMD EPYC)."]}